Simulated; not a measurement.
{"formula": "LuMnO3", "space_group": "P6_3cm", "property": "relaxed structure and ground state", "method": {"name": "SCAN", "program": "VASP 6.6.1", "in_general": "The crystal is relaxed with density functional theory in VASP, a plane-wave PAW code, using SCAN, a meta-GGA functional, with spin. DFT starts from a learned potential's guess (PET-MAD or PET-OMat) where that lies near the starting structure, and from the starting structure too where the guess goes far. A few collinear magnetic orders are tried wherever a moment survives, and the relaxation keeps the starting symmetry unless such an order lowers it. All this is at 0 K, for perfectly ordered crystals, without zero-point energy, spin–orbit coupling, a Hubbard U or long-range dispersion forces. VASP gives the energies, forces and stresses, and our own optimiser moves the atoms and the cell, with the stress corrected for the finite cutoff."}, "values": {"volume_Å3_per_atom": 11.79, "density_g_per_cm3": 7.83, "formation_energy_eV_per_atom": -3.032, "band_gap_eV": 1.29, "least_direct_gap_eV": 1.29, "magnetic_order": "antiferromagnetic", "net_spin_moment_μB_per_formula_unit": 0.0, "largest_atomic_spin_moment_μB": 3.13}, "structure": {"cell": {"a": 5.99, "c": 11.378}, "sites": [["Lu", "2a", 0, 0, 0], ["Lu", "4b", "1/3", "2/3", 0.0472], ["Mn", "6c", 0.3336, 0, 0.2769], ["O", "2a", 0, 0, 0.3018], ["O", "4b", "1/3", "2/3", 0.2559], ["O", "6c", 0.3035, 0, 0.1132], ["O", "6c", 0.3627, 0, 0.4402]], "relaxed_in": "SCAN", "starting_structure": "a measured one from the Crystallography Open Database", "before_relaxation": {"space_group": "P6_3cm", "cell": {"a": 6.038, "c": 11.361}, "sites": [["Lu", "2a", 0, 0, 0], ["Lu", "4b", "1/3", "2/3", 0.0436], ["Mn", "6c", 0.3355, 0, 0.2747], ["O", "2a", 0, 0, 0.3024], ["O", "4b", "1/3", "2/3", 0.2549], ["O", "6c", 0.307, 0, 0.1097], ["O", "6c", 0.3614, 0, 0.4377]]}}, "measured": ["Measured at 293 K: a = 6.038 Å and c = 11.361 Å (Acta Crystallographica E, 2001; COD 2200582). The relaxed volume is 1.4% smaller. In the measured cell, the relaxed fractional coordinates put every atom within 0.04 Å of its measured place."], "notes_on_the_results": {"notes": ["Relaxed LuMnO₃: space group P6_3cm, 30 atoms in the primitive cell, 11.79 Å³ per atom, 7.83 g/cm³", "Neighbours: Lu1 and Lu2 have 7 O at 2.22 to 2.38 Å. Mn has 5 O (2 at 1.87, 2 at 2.01 and 1 at 2.02 Å) [MnO₅ trigonal bipyramid]. O1 and O2 have 3 Mn at 2.01 to 2.02 Å and 1 Lu at 2.26 to 2.38 Å. O3 and O4 have 1 Mn at 1.87 Å and 3 Lu at 2.22 to 2.28 Å. The shortest Lu–Mn distance is 3.23 Å, Mn–Mn 3.46 Å and Lu–Lu 3.46 Å.", "Formation energy: −3.032 eV per atom, from hcp Lu (space group P6_3/mmc, ferromagnetic in SCAN, unlike the real metal), antiferromagnetic δ-Mn (space group Im-3m, not its usual form) and O₂ molecules.", "Magnetism: antiferromagnetic, with no net moment. Spins are opposed in 2/3 of the Mn–Mn pairs at 3.46 Å. The moments within atomic spheres, whose radii are about 0.4 of each atom's shortest bond and so grow with it, are Mn ±3.13 and ±3.05; O1 ±0.03; O2 ±0.03 μB.", "This is the lowest state found from ten collinear starts (two more did not converge). On the structure relaxed from parallel spins, rougher runs with fewer k-points give the states these energies in meV per Mn, by the share of Mn–Mn pairs that are opposed: 2/3 at 3.48 Å and 2/9 at 6.02 Å, −77; this order (2/3 at 3.48 Å and 28% at 6.02 Å), −77; 4/9 at 3.48 Å and 72% at 6.02 Å, −50; 1/3 at 3.48 Å and 1/3 at 6.02 Å, −39; parallel, 0. With each relaxed and with the full k-points, this state lies 81 meV per Mn below parallel spins. The list leaves out further states, from −38 up. In the list, the states at −39 and 0 are metals.", "Band gap (SCAN): 1.29 eV, direct, at Γ. The conduction bands are as low at A, to within 0.01 eV."]}, "run_times": {"this_calculation": ["VASP, SCAN single point (30 atoms, 18 k-points, spin-polarised, light settings): 31 min on 4 vCPUs (AMD EPYC).", "VASP, SCAN single point, 18 runs (spin-polarised): from 13 min (30 atoms, 75 k-points, light settings) to 5.4 h (60 atoms, 50 k-points, light settings) on 16 vCPUs, summing to 23 h.", "VASP, SCAN single point, 2 runs (30 atoms, spin-polarised): 54 min (147 k-points) and 2.5 h (60 k-points) on 32 vCPUs.", "The learned potential PET-OMat, finite-difference Hessian to precondition DFT's relaxation, 9 runs (30 atoms): 8 to 18 s each on 4 vCPUs, summing to 2.0 min.", "VASP, SCAN relaxation (30 atoms, 75 k-points, spin-polarised, 4 steps): 1.8 h on 16 vCPUs (AMD EPYC).", "VASP, SCAN relaxation, 6 runs (30 atoms, spin-polarised): from 66 min (75 k-points, 6 steps) to 6.8 h (75 k-points, 8 steps) on 32 vCPUs, summing to 23 h.", "VASP, SCAN single point, unfinished, 2 runs (60 atoms, 54 k-points, spin-polarised, light settings): 6.0 h each on 16 vCPUs (AMD EPYC).", "VASP, SCAN relaxation, unconverged, 2 runs (30 atoms, spin-polarised, 26 steps): 5.3 h (18 k-points) and 6.0 h (75 k-points) on 32 vCPUs.", "VASP, SCAN single point with band energies (30 atoms, 60 k-points, bands at 160 k-points, spin-polarised): 1.9 h on 32 vCPUs (AMD EPYC).", "Together these used 1861 vCPU-hours."]}}